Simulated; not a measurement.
{"formula": "La3PS6", "space_group": "Cmc2_1", "property": "electric field gradients and quadrupole couplings", "method": {"name": "r²SCAN+rVV10", "program": "dft", "known_error": "In our tests on 74 crystals, 83 quadrupole couplings of various elements lay typically 10% from the measured ones, and within 25% four times in five, though small ones can be far off."}, "notes": ["The gradients are for atoms at rest. Vzz is the tensor's principal value of largest size. A coupling is the size of eQVzz/h, for the isotope's tabulated quadrupole moment Q (Stone, IAEA, INDC(NDS)-0833, 2021). A site's number counts its element's sites in the structure's order.", "The remaining notes are on the crystal's structure and ground state.", "The gap in r²SCAN+rVV10 is typically 20 to 30% too narrow, by our tests."], "caution": "Some of these results are doubtful; see the notes after them.", "structure": {"cell": {"a": 10.975, "b": 13.495, "c": 7.263}, "sites": [["La", "4a", 0, 0.1037, 0], ["La", "8b", 0.1888, 0.3972, 0.0626], ["P", "4a", 0, 0.3225, 0.6488], ["S", "4a", 0, 0.281, 0.2038], ["S", "4a", 0, 0.4664, 0.7911], ["S", "8b", 0.153, 0.2478, 0.7661], ["S", "8b", 0.1618, 0.0193, 0.2818]], "relaxed_in": "r²SCAN+rVV10", "starting_structure": "a calculated one from the Alexandria database"}, "values": {"sites": {"La1": {"Vzz_1e21_V_per_m2": -9.77, "asymmetry": 0.2, "Vzz_axis": "towards a neighbouring S", "isotope": "139La", "quadrupole_coupling_size_MHz": 48.7, "highest_NQR_line_MHz": 10.4}, "La2": {"Vzz_1e21_V_per_m2": -15.3, "asymmetry": 0.86, "Vzz_axis": "at 19° to its shortest bond (to S)", "isotope": "139La", "quadrupole_coupling_size_MHz": 76.3, "highest_NQR_line_MHz": 15.0}, "P": {"Vzz_1e21_V_per_m2": -8.91, "asymmetry": 0.13}, "S1": {"Vzz_1e21_V_per_m2": 1.46, "asymmetry": 0.01, "isotope": "33S", "quadrupole_coupling_size_MHz": 2.45, "highest_NQR_line_MHz": 1.22}, "S2": {"Vzz_1e21_V_per_m2": 14.2, "asymmetry": 0.0, "isotope": "33S", "quadrupole_coupling_size_MHz": 23.8, "highest_NQR_line_MHz": 11.9}, "S3": {"Vzz_1e21_V_per_m2": 15.6, "asymmetry": 0.14, "isotope": "33S", "quadrupole_coupling_size_MHz": 26.3, "highest_NQR_line_MHz": 13.2}, "S4": {"Vzz_1e21_V_per_m2": 1.07, "asymmetry": 0.54, "isotope": "33S", "quadrupole_coupling_size_MHz": 1.79, "highest_NQR_line_MHz": 0.936}}}, "ground_state": {"method": "r²SCAN+rVV10", "program": "dft", "energy_above_hull_meV_per_atom": 111, "magnetic_order": "none"}, "notes_on_the_results": {"notes": ["Where the asymmetry is near 1, Vzz's sign and axis say little."]}, "run_times": {"this_property": ["r²SCAN+rVV10 single point with electric field gradients (20 atoms, 105 k-points): 19 s on 16 vCPUs (AMD EPYC)."]}}